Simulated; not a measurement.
{"formula": "CdSnSb2", "space_group": "I-42d", "property": "surface energy and work function", "of": {"face": "(1 0 1)", "termination": "half a plane of Sb, with Cd at 0.73 Å, Sb at 1.45 Å and Sn at 2.18 Å beneath it as cut"}, "method": {"name": "r²SCAN+rVV10 on a slab", "program": "dft"}, "notes": ["The cut leaves half of one plane on each side, and a face that ends in a whole plane can have very different values.", "The cut breaks 6.4 Cd–Sb (2.81 Å) and 2.1 Sn–Sb (2.82 Å) bonds per nm², for the two new faces together.", "The slab is bare and stoichiometric. A learned potential (PET-OMat) chose its cut and starting positions, from which r²SCAN+rVV10 relaxed it.", "The values leave out spin–orbit coupling."], "caution": "Some of these results are doubtful; see the notes after them.", "structure": {"cell": {"a": 6.531, "c": 12.904}, "sites": [["Cd", "4a", 0, 0, 0], ["Sn", "4b", 0, 0, 0.5], ["Sb", "8d", 0.2481, 0.25, 0.125]], "relaxed_in": "r²SCAN+rVV10", "starting_structure": "a calculated one from the Materials Project", "slab": {"atoms": 48, "thickness_A": 17.5, "surface_cell": {"a": 6.53, "b": 14.46, "gamma": 90.0}}}, "values": {"surface_energy_J_per_m2": null, "work_function_eV": null}, "ground_state": {"method": "r²SCAN+rVV10", "program": "dft", "energy_above_hull_meV_per_atom": 0, "magnetic_order": "none"}, "notes_on_the_results": {"notes": ["More than 3.5 Å below the face, neighbouring atoms move 0.5 Å against each other as the slab relaxes, so it may no longer be a piece of this crystal. So its figures are unreliable, and none is given as a value.", "The remaining notes are on the crystal's structure and ground state.", "The ground state's bands, in r²SCAN+rVV10, touch or overlap only slightly, and that functional can close a real gap."], "on_the_method": {"known_error": "None applies, since it gives no value."}}, "run_times": {"this_property": ["The learned potential PET-OMat, first guess at the structure, which DFT may not use (8 atoms): 13 s on 4 vCPUs (AMD EPYC).", "The learned potential PET-OMat, screening and relaxations of candidate slabs, 4 runs (at most 112 atoms): from 23 s (1 face) to 4.0 min (13 faces) on 16 vCPUs (AMD EPYC), summing to 6.5 min.", "r²SCAN+rVV10 relaxation in a fixed cell, 6 runs (cell with vacuum): from 53 s (32 atoms, 18 k-points, 5 steps) to 3.2 min (48 atoms, 18 k-points, 6 steps) on 16 vCPUs (AMD EPYC), summing to 12 min.", "r²SCAN+rVV10 single point, 12 runs: from 25 s (8 atoms, 735 k-points) to 3.9 min (48 atoms, 35 k-points, cell with vacuum) on 16 vCPUs (AMD EPYC), summing to 20 min.", "r²SCAN+rVV10 single point with band energies, 3 runs (cell with vacuum): from 70 s (32 atoms, 45 k-points, bands at 14 k-points) to 2.2 min (32 atoms, 36 k-points, bands at 14 k-points) on 16 vCPUs (AMD EPYC), summing to 5.3 min.", "Together these used 12 vCPU-hours.", "These runs were for 6 cuts of its faces together."]}}